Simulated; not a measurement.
{"formula": "EuZnPH", "space_group": "P6_3mc", "property": "Mössbauer parameters", "of": {"nucleus": "151Eu"}, "method": {"name": "r²SCAN", "program": "dft", "known_error": "In our tests its isomer shifts missed 26 measured ones by 1.3 mm/s on average, of a range of 14."}, "notes": ["The parameters are for atoms at rest. Velocities are for the γ ray of 21.54 keV. The coupling is eQVzz, for the ground level's tabulated quadrupole moment Q of +903 mb (Stone, IAEA, INDC(NDS)-0833, 2021).", "The isomer shift is against EuF₃, from the density at the nucleus by a straight line that is fitted to the measured shifts of 26 sites. It spreads the shifts of Eu(II) about half as widely again as they are measured. For Eu(III) it has held only in oxides and a fluoride. Beside Cl and Br, r²SCAN left that ion partly divalent, and its shift 4 mm/s too low. We haven't compared this nucleus's calculated couplings with measured ones.", "Spin–orbit coupling is left out, which can move the gradients at and beside Eu. In our tests it moved some heavy elements' by next to nothing, and Bi's in Bi₂Se₃ by over half.", "The gradients are those of the magnetic state, whose order, uneven filling of the orbitals or slight distortion can give a site a gradient or an asymmetry that the structure's symmetry forbids.", "In a metal, Eu that is really trivalent or of intermediate valence can come out too nearly divalent, with a shift that is several mm/s too low.", "The remaining notes are on the crystal's structure and ground state.", "r²SCAN can make the volume of a compound of divalent Eu 5% too small.", "r²SCAN can choose the wrong magnetic order in a metal."], "caution": "The crystal's structure or ground state is in some doubt; see the notes after the results.", "values": {"sites": {"Eu": {"isomer_shift_mm_per_s": -10.4, "quadrupole_coupling_mm_per_s": -1.66, "Vzz_1e21_V_per_m2": -1.32, "asymmetry": 0, "Vzz_axis": "along c (towards a neighbouring P)"}}}, "structure": {"cell": {"a": 4.064, "c": 9.766}, "sites": [["Eu", "2b", "1/3", "2/3", 0], ["Zn", "2a", 0, 0, 0.2481], ["P", "2b", "1/3", "2/3", 0.3107], ["H", "2a", 0, 0, 0.0739]], "relaxed_in": "r²SCAN", "starting_structure": "a guess, made by putting other elements into another crystal's structure, and relaxing or resizing it with learned potentials"}, "ground_state": {"method": "r²SCAN", "program": "dft", "energy_above_hull_meV_per_atom": 0, "magnetic_order": "ferromagnetic"}, "notes_on_the_results": {"notes": ["No hyperfine field is given, since in our tests at Eu and Gd its contact part was 3 to 8 times the whole measured field.", "The remaining notes are on the crystal's structure and ground state.", "r²SCAN puts europium's filled 4f states too high, which often closes a gap, and then makes its magnetic order unreliable. In that functional the crystal's electrons nearly fill whole bands, so the real one may well be a semiconductor."]}, "run_times": {"this_property": ["r²SCAN single point with electric field gradients, 2 runs (8 atoms, spin-polarised): 49 s (1,792 k-points) and 96 s (3,600 k-points) on 16 vCPUs (Intel Xeon)."]}}